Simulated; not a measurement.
{"formula": "CaPdF6", "space_group": "R-3", "property": "large polarons", "method": {"name": "r²SCAN, by Fröhlich's model and Feynman's solution of it, from the band masses, the Born charges and the vibrations at Γ", "program": "dft", "known_error": "In our tests on six simple semiconductors and halides, the electrons' coupling lay within 20% of the value that follows from measurements in five (listed by Devreese, arXiv:cond-mat/0004497) and was half of it in CuCl (whose measured phonon we took from memory), and holes, edges of d or f bands and compounds of Pb, Bi or Po weren't tested."}, "notes": ["Masses are in electron masses, at the polar phonons' energy from each band edge, and α is the Fröhlich coupling. The model leaves out short-range forces, which can trap a carrier whatever its α.", "Here k is in the reciprocal vectors of the cell that is given.", "The remaining notes are on the crystal's structure and ground state.", "In our tests on compounds of Rh, Ir, Pd, Pt or Au with oxygen or a halogen, the gap in r²SCAN was typically 30 to 50% narrower than HSE06's, which may itself be too wide."], "structure": {"cell": {"a": 5.184, "c": 14.659}, "sites": [["Ca", "3a", 0, 0, 0], ["Pd", "3b", 0, 0, 0.5], ["F", "18f", 0.0373, 0.3653, 0.2432]], "relaxed_in": "r²SCAN", "starting_structure": "a measured one from the Crystallography Open Database"}, "values": {"electron_frohlich_coupling": 7.76, "electron_polaron_binding_meV": null, "electron_polaron_mass_m_e": null, "hole_frohlich_coupling": null, "hole_polaron_binding_meV": null, "hole_polaron_mass_m_e": null, "mean_longitudinal_polar_phonon_meV": 50}, "ground_state": {"method": "r²SCAN", "program": "dft", "energy_above_hull_meV_per_atom": 0, "magnetic_order": "none"}, "notes_on_the_results": {"notes": ["ε∞ is 2.58 and ε₀ is 5.17, and 1/ε∞ − 1/ε₀, as a mean over directions, is 0.194. The longitudinal polar modes that screen most lie between 25 and 82 meV. One mean stands for them only roughly.", "Electrons, at the zone-boundary point k = (0, 0.5, 1): the conductivity mass is 5.9, and α uses ⟨√m⟩² = 5.6. Summed over the polar modes, α is 7.76, and with a mean phonon of 50 meV the length √(ħ/2mω) is 3.7 Å. The polaron is bound by 469 meV, and its mass is 240. With the band's anisotropy, the coupling adds to the polaron's mass, to first order, as α = 9.76 would in a round band. By direction and band, the masses run from about 2.3 to 24 or more, so one mass stands for them only roughly. The polaron's binding and mass count as no value, since so strongly coupled a carrier may well trap itself and hop, which a large polaron's model doesn't describe. Many carriers would lie further from the edge than the band was followed, so the conductivity mass and the polaron's mass are rough.", "Holes, at the zone-boundary point k = (0.5, 0, 0.5): the conductivity mass is 5.6, and α uses ⟨√m⟩² = 6.1. Summed over the polar modes, α is 8.08, and with a mean phonon of 50 meV the length √(ħ/2mω) is 3.5 Å. The polaron is bound by 496 meV, and its mass is 450. With the band's anisotropy, the coupling adds to the polaron's mass, to first order, as α = 11.04 would in a round band. By direction and band, the masses run from about 2.5 to 87 or more, so one mass stands for them only roughly. The polaron's binding and mass are unsure, since so strongly coupled a carrier may well trap itself and hop, which a large polaron's model doesn't describe. Many carriers would lie further from the edge than the band was followed, so the conductivity mass and the polaron's mass are rough. None of these numbers for the holes counts as a value, since in r²SCAN another valley at a point near k = (0.47, −0.29, 1.06), or a flat stretch of the band, lies within 0.05 eV of their edge, and the model leaves that out.", "Each band within 0.12 eV of an edge is calculated out to 0.4 Å⁻¹ from it, and interpolated smoothly between the calculated directions. The conductivity mass is from the carriers' mean squared speed in those bands, by Boltzmann's weights. Their kT is set to two fifths of the phonons' energy, so that a parabolic band's current would be carried at that energy.", "For the coupling and the range of masses, a band is taken as a parabola in each direction, which understates α and the polaron's mass where it flattens further out. Where it doesn't reach the phonons' energy, the parabola is fitted where it comes nearest to that, and is rough. In the coupling, a split-off band counts by its Boltzmann factor at 300 K, or is left out if it's over 0.04 eV away and flat in some direction. A polaron's mass is the conductivity mass times the factor that Feynman's whole solution gives for the ellipsoid that best fits its band."]}, "run_times": {"this_property": ["r²SCAN DFPT Γ-point phonons, permittivity and Born charges with their ground state (8 atoms, 162 k-points, further k-points of its own for the field's response): 17 s on 16 vCPUs (AMD EPYC).", "r²SCAN single point with band energies, 4 runs (8 atoms, 98 k-points): from 5 s (bands at 15 k-points) to 12 s (bands at 189 k-points) on 4 vCPUs (AMD EPYC), summing to 35 s.", "Together these used 6.9 vCPU-minutes."]}}